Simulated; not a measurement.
{"formula": "CaRu2", "space_group": "P6_3/mmc", "property": "relaxed structure and formation energy", "method": {"name": "r²SCAN", "program": "dft", "known_error": "On alloys and other crystals with few anions or none in our tests, it missed measured formation enthalpies by 0.05 eV per atom and volumes by 1.5% on average. Its competing phases and elements may have used any of our builds. Put on one zero, their energies agreed within 0.13 meV per atom in nine of ten, but about one magnetic run in fifty ended in another state."}, "notes": ["DFT took every step of the relaxation. No distortion of lower symmetry was looked for, except any that an order of spins or orbitals brings, so the crystal may be unstable against one.", "The hull is built from a list of measured and predicted phases of these elements, in the same method. Most of those were relaxed by a learned potential and then loosely by DFT, which in a few left the potential's cell as it was.", "In our tests the cohesive energies of 22 transition metals missed by 0.4 eV per atom on average, and a compound carries its elements' errors in proportion.", "The states at the Fermi level are averaged over about 0.1 eV.", "A label such as Ru1 counts that element's sites, in the structure's order.", "The formation energy is relative to fcc Ca and hcp Ru.", "Our list of phases has no other structure of this formula, so none was compared.", "The calculation leaves out spin–orbit coupling, which is strong on Ru, and can change or remove the moments, and with them the order and any gap."], "caution": "Some of these results are doubtful; see the notes after them.", "structure": {"cell": {"a": 5.276, "c": 8.752}, "sites": [["Ca", "4f", "1/3", "2/3", 0.065], ["Ru", "2a", 0, 0, 0], ["Ru", "6h", 0.8287, 0.6574, 0.25]], "relaxed_in": "r²SCAN", "before_relaxation": {"source": "a calculated one from the Open Quantum Materials Database", "space_group": "Cmcm", "cell": {"a": 5.422, "b": 9.097, "c": 8.625}, "sites": [["Ca", "8f", 0, 0.3358, 0.0657], ["Ru", "4a", 0, 0, 0], ["Ru", "4c", 0, 0.8185, 0.25], ["Ru", "8g", 0.2489, 0.0876, 0.25]]}}, "values": {"formation_energy_eV_per_atom": 0.067, "energy_above_hull_meV_per_atom": 67, "cohesive_energy_eV_per_atom": 4.82, "band_gap_eV": 0.0, "states_at_fermi_level_per_eV_per_atom": 1.14, "unenhanced_sommerfeld_coefficient_mJ_per_K2_per_mol_of_atoms": 2.68, "density_g_per_cm3": 7.62, "volume_Å3_per_atom": 17.58, "magnetic_order": "ferromagnetic", "kind_of_order_is_decided_in_this_method": false, "net_moment_μB_per_formula_unit": 0.97, "dimensions_of_bonding": 3, "is_polar": false, "nearest_neighbours_Å": {"Ru–Ru": 2.56, "Ca–Ru": 3.1}, "neighbours": {"Ca": "12 Ru (9 at 3.10 and 3 at 3.13 Å) and 4 Ca (1 at 3.24 and 3 at 3.25 Å)", "Ru1": "6 Ru at 2.69 Å and 6 Ca at 3.10 Å [icosahedron]", "Ru2": "6 Ru (2 at 2.56, 2 at 2.69 and 2 at 2.71 Å) and 6 Ca (4 at 3.10 and 2 at 3.13 Å) [icosahedron]"}, "lowest_mixture_of_other_formulas": [{"formula": "Ru", "share_of_atoms": 0.667}, {"formula": "Ca", "share_of_atoms": 0.333}], "energy_above_that_mixture_meV_per_atom": 67}, "notes_on_the_results": {"notes": ["The crystal's relaxation began in space group Cmcm with 12 atoms in the primitive cell, and ended within 0.03 Å of the higher symmetry of space group P6_3/mmc.", "The relaxed crystal is itself among the listed phases, one built by analogy with a form of YbRu₂.", "The magnetic order is undecided, since the lowest states are too close to rank with confidence. DFT often gives a metal weak moments that the real one lacks, so this one's may not be real."]}, "run_times": {"relaxation_and_ground_state": ["The learned potential PET-MAD, first guess at the structure, which DFT may not use (12 atoms): 12 s on 4 vCPUs (AMD EPYC).", "r²SCAN single point, 4 runs (12 atoms): from 10 s (240 k-points, light settings) to 21 s (48 k-points, spin-polarised) on 4 vCPUs, summing to 67 s.", "r²SCAN single point, 40 runs: from 6 s (12 atoms, 512 k-points) to 2.5 min (24 atoms, 256 k-points, spin-polarised) on 16 vCPUs, summing to 20 min.", "r²SCAN relaxation, 12 runs (12 atoms): from 10 s (180 k-points, 7 steps) to 3.4 min (180 k-points, spin-polarised, 10 steps) on 16 vCPUs, summing to 13 min.", "r²SCAN single point, 4 runs (12 atoms, 256 k-points, spin-polarised, light settings): 37 s to 2.0 min each on 16 vCPUs, summing to 4.1 min.", "r²SCAN single point with band energies (12 atoms, 480 k-points, bands at 208 k-points, spin-polarised): 26 s on 16 vCPUs (AMD EPYC).", "Together these used 10 vCPU-hours."]}}